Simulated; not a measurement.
{"series": "The ions of ZrCpX2, in the gas", "what_changes": "the ligand X", "about": "These values are gathered from the members' own records, and the series may have further members that aren't given here. A pair of members is compared in the methods that have both. The methods disagree on it if two put it in opposite orders, each by more than any stated margin, and it's otherwise too close to tell if one is within that margin. Signs are counted likewise. A percentage is null where the mean size is within the margin. Agreement between methods doesn't show that they're right.", "quantities": [{"quantity": "the vertical ionisation energy, in eV", "methods_and_checks": ["Single points in PySCF, in a triple-zeta basis with diffuse functions (quadruple zeta for CCSD(T)), on ωB97X-D3(BJ) structures, with a shared spin–orbit shift and, unless the value is vertical, zero-point energy. A member may never have been made. The check that follows covers only the members that are marked as within it. On 24 measured vertical ionisation energies of transition metals' compounds (d⁰ and d¹⁰ halides and oxides, metallocenes and two carbonyls), ωB97M-V is off by a mean of 0.22 eV (2.3%), which passes the limit of 5% that was set beforehand, as do its trends."], "members": [{"member": "ZrCpH2 (X = H)", "ωB97M-V": 6.59, "PBE0-D3(BJ)": 6.6, "r²SCAN-D4": 6.64, "B2GP-PLYP-D3(BJ)": 6.57, "CCSD(T)": 6.62}, {"member": "ZrCpMe2 (X = Me)", "ωB97M-V": 6.16, "PBE0-D3(BJ)": 6.14, "r²SCAN-D4": 6.17, "B2GP-PLYP-D3(BJ)": 6.15, "CCSD(T)": 6.22}, {"member": "ZrCpF2 (X = F)", "ωB97M-V": 6.84, "PBE0-D3(BJ)": 6.88, "r²SCAN-D4": 6.87, "B2GP-PLYP-D3(BJ)": 6.84, "CCSD(T)": 6.9}, {"member": "ZrCpCl2 (X = Cl)", "ωB97M-V": 6.97, "PBE0-D3(BJ)": 6.95, "r²SCAN-D4": 6.95, "B2GP-PLYP-D3(BJ)": 6.91, "CCSD(T)": 6.99}, {"member": "ZrCpBr2 (X = Br)", "ωB97M-V": 6.95, "PBE0-D3(BJ)": 6.89, "r²SCAN-D4": 6.88, "B2GP-PLYP-D3(BJ)": 6.83, "CCSD(T)": 6.92}, {"member": "ZrCp(NH2)2 (X = NH2, amido)", "ωB97M-V": 5.64, "PBE0-D3(BJ)": 5.65, "r²SCAN-D4": 5.66, "B2GP-PLYP-D3(BJ)": 5.6, "CCSD(T)": 5.68}, {"member": "ZrCp(NMe2)2 (X = NMe2, dimethylamido)", "ωB97M-V": 5.4, "PBE0-D3(BJ)": 5.37, "r²SCAN-D4": 5.38, "B2GP-PLYP-D3(BJ)": 5.29}, {"member": "ZrCp(OH)2 (X = OH, hydroxo)", "ωB97M-V": 5.97, "PBE0-D3(BJ)": 6.0, "r²SCAN-D4": 6.02, "B2GP-PLYP-D3(BJ)": 5.96, "CCSD(T)": 6.03}], "agreement": {"margin": 0.05, "all methods": {"on_each_member's_sign": {"agree": 8, "disagree": 0}, "on_each_pair's_order": {"agree": 26, "disagree": 0, "too_close_to_tell": 2}}, "PBE0-D3(BJ) against ωB97M-V": {"on_each_member's_sign": {"agree": 8, "disagree": 0}, "on_each_pair's_order": {"agree": 26, "disagree": 0, "too_close_to_tell": 2}, "mean_difference": -0.005, "mean_absolute_difference_as_percent_of_the_mean_size": 0.4, "mean_absolute_difference_in_changes_between_members_as_percent_of_their_mean_size": 5.4}, "r²SCAN-D4 against ωB97M-V": {"on_each_member's_sign": {"agree": 8, "disagree": 0}, "on_each_pair's_order": {"agree": 26, "disagree": 0, "too_close_to_tell": 2}, "mean_difference": 0.00625, "mean_absolute_difference_as_percent_of_the_mean_size": 0.5, "mean_absolute_difference_in_changes_between_members_as_percent_of_their_mean_size": 6.6}, "B2GP-PLYP-D3(BJ) against ωB97M-V": {"on_each_member's_sign": {"agree": 8, "disagree": 0}, "on_each_pair's_order": {"agree": 26, "disagree": 0, "too_close_to_tell": 2}, "mean_difference": -0.0462, "mean_absolute_difference_as_percent_of_the_mean_size": 0.7, "mean_absolute_difference_in_changes_between_members_as_percent_of_their_mean_size": 7.3}, "CCSD(T) against ωB97M-V": {"on_each_member's_sign": {"agree": 7, "disagree": 0}, "on_each_pair's_order": {"agree": 19, "disagree": 0, "too_close_to_tell": 2}, "mean_difference": 0.0343, "mean_absolute_difference_as_percent_of_the_mean_size": 0.7, "mean_absolute_difference_in_changes_between_members_as_percent_of_their_mean_size": 5.7}}}, {"quantity": "the adiabatic ionisation energy, in eV", "methods_and_checks": ["Single points in PySCF, in a triple-zeta basis with diffuse functions (quadruple zeta for CCSD(T)), on ωB97X-D3(BJ) structures, with a shared spin–orbit shift and, unless the value is vertical, zero-point energy. A member may never have been made. Each ion has the lowest form that any start reached. Other isomers weren't searched for, and may lie lower. The check that follows covers only the members that are marked as within it. On 23 measured adiabatic ionisation energies of transition metals' compounds (small oxides, carbonyls, Cp compounds and three monofluorides), ωB97M-V is off by a mean of 0.22 eV (2.9%), which passes the limit of 5% that was set beforehand, as do its trends."], "members": [{"member": "ZrCpH2 (X = H)", "ωB97M-V": 6.3, "PBE0-D3(BJ)": 6.23, "r²SCAN-D4": 6.28, "B2GP-PLYP-D3(BJ)": 6.26, "CCSD(T)": 6.31}, {"member": "ZrCpMe2 (X = Me)", "ωB97M-V": 5.93, "PBE0-D3(BJ)": 5.86, "r²SCAN-D4": 5.87, "B2GP-PLYP-D3(BJ)": 5.88, "CCSD(T)": 5.96}, {"member": "ZrCpF2 (X = F)", "ωB97M-V": 6.76, "PBE0-D3(BJ)": 6.77, "r²SCAN-D4": 6.79, "B2GP-PLYP-D3(BJ)": 6.78, "CCSD(T)": 6.82}, {"member": "ZrCpCl2 (X = Cl)", "ωB97M-V": 6.91, "PBE0-D3(BJ)": 6.87, "r²SCAN-D4": 6.89, "B2GP-PLYP-D3(BJ)": 6.85, "CCSD(T)": 6.93}, {"member": "ZrCpBr2 (X = Br)", "ωB97M-V": 6.89, "PBE0-D3(BJ)": 6.82, "r²SCAN-D4": 6.84, "B2GP-PLYP-D3(BJ)": 6.78, "CCSD(T)": 6.88}, {"member": "ZrCp(NH2)2 (X = NH2, amido)", "ωB97M-V": 5.6, "PBE0-D3(BJ)": 5.57, "r²SCAN-D4": 5.6, "B2GP-PLYP-D3(BJ)": 5.56, "CCSD(T)": 5.64}, {"member": "ZrCp(NMe2)2 (X = NMe2, dimethylamido)", "ωB97M-V": 5.26, "PBE0-D3(BJ)": 5.21, "r²SCAN-D4": 5.23, "B2GP-PLYP-D3(BJ)": 5.14}, {"member": "ZrCp(OH)2 (X = OH, hydroxo)", "ωB97M-V": 5.91, "PBE0-D3(BJ)": 5.92, "r²SCAN-D4": 5.98, "B2GP-PLYP-D3(BJ)": 5.91, "CCSD(T)": 5.97}], "agreement": {"margin": 0.05, "all methods": {"on_each_member's_sign": {"agree": 8, "disagree": 0}, "on_each_pair's_order": {"agree": 25, "disagree": 0, "too_close_to_tell": 3}}, "PBE0-D3(BJ) against ωB97M-V": {"on_each_member's_sign": {"agree": 8, "disagree": 0}, "on_each_pair's_order": {"agree": 25, "disagree": 0, "too_close_to_tell": 3}, "mean_difference": -0.0387, "mean_absolute_difference_as_percent_of_the_mean_size": 0.7, "mean_absolute_difference_in_changes_between_members_as_percent_of_their_mean_size": 5.2}, "r²SCAN-D4 against ωB97M-V": {"on_each_member's_sign": {"agree": 8, "disagree": 0}, "on_each_pair's_order": {"agree": 25, "disagree": 0, "too_close_to_tell": 3}, "mean_difference": -0.01, "mean_absolute_difference_as_percent_of_the_mean_size": 0.6, "mean_absolute_difference_in_changes_between_members_as_percent_of_their_mean_size": 6.7}, "B2GP-PLYP-D3(BJ) against ωB97M-V": {"on_each_member's_sign": {"agree": 8, "disagree": 0}, "on_each_pair's_order": {"agree": 25, "disagree": 0, "too_close_to_tell": 3}, "mean_difference": -0.05, "mean_absolute_difference_as_percent_of_the_mean_size": 0.9, "mean_absolute_difference_in_changes_between_members_as_percent_of_their_mean_size": 7.6}, "CCSD(T) against ωB97M-V": {"on_each_member's_sign": {"agree": 7, "disagree": 0}, "on_each_pair's_order": {"agree": 19, "disagree": 0, "too_close_to_tell": 2}, "mean_difference": 0.03, "mean_absolute_difference_as_percent_of_the_mean_size": 0.5, "mean_absolute_difference_in_changes_between_members_as_percent_of_their_mean_size": 4.9}}}, {"quantity": "the adiabatic electron affinity, in eV", "methods_and_checks": ["Single points in PySCF, in a triple-zeta basis with diffuse functions (quadruple zeta for CCSD(T)), on ωB97X-D3(BJ) structures, with a shared spin–orbit shift and, unless the value is vertical, zero-point energy. A member may never have been made. Each ion has the lowest form that any start reached. Other isomers weren't searched for, and may lie lower. The check that follows covers only the members that are marked as within it. On 36 measured adiabatic electron affinities of transition metals' compounds (mostly oxides and carbonyls, with only two halides), ωB97M-V is off by a mean of 0.20 eV (9.8%), which passes the limit of 12% that was set beforehand, as do its trends."], "members": [{"member": "ZrCpH2 (X = H)", "ωB97M-V": 0.65, "PBE0-D3(BJ)": 0.72, "r²SCAN-D4": 0.77, "B2GP-PLYP-D3(BJ)": 0.6, "CCSD(T)": 0.68}, {"member": "ZrCpMe2 (X = Me)", "note": "The methods disagree on the spin of ZrCpMe2⁻: the triplet is lower in PBE0-D3(BJ) and r²SCAN-D4, by up to 0.16 eV. The relaxed ZrCpMe2⁻ is taken as the singlet in every method.", "ωB97M-V": 0.3, "PBE0-D3(BJ)": 0.23, "r²SCAN-D4": 0.24, "B2GP-PLYP-D3(BJ)": 0.39, "CCSD(T)": 0.48}, {"member": "ZrCpF2 (X = F)", "ωB97M-V": 0.43, "PBE0-D3(BJ)": 0.37, "r²SCAN-D4": 0.37, "B2GP-PLYP-D3(BJ)": 0.49, "CCSD(T)": 0.56}, {"member": "ZrCpCl2 (X = Cl)", "note": "The singlet of ZrCpCl2⁻ lies too close to its triplet to be sure of its spin.", "ωB97M-V": 0.92, "PBE0-D3(BJ)": 0.97, "r²SCAN-D4": 0.98, "B2GP-PLYP-D3(BJ)": 0.85, "CCSD(T)": 0.9}, {"member": "ZrCpBr2 (X = Br)", "note": "The singlet of ZrCpBr2⁻ lies too close to its triplet to be sure of its spin.", "ωB97M-V": 1.12, "PBE0-D3(BJ)": 1.14, "r²SCAN-D4": 1.15, "B2GP-PLYP-D3(BJ)": 1.02, "CCSD(T)": 1.09}, {"member": "ZrCp(NH2)2 (X = NH2, amido)", "note": "The lowest form found of ZrCp(NH2)2⁻ doesn't hold its electron in ωB97M-V."}, {"member": "ZrCp(NMe2)2 (X = NMe2, dimethylamido)", "note": "In ωB97M-V the anion lies above the neutral and a free electron, so it's at best metastable. ZrCp(NMe2)2⁻ holds its electron so weakly that more diffuse functions might bind it markedly more. The triplet of ZrCp(NMe2)2⁻ lies too close to its singlet to be sure of its spin.", "ωB97M-V": -0.01, "PBE0-D3(BJ)": 0.0, "r²SCAN-D4": 0.04, "B2GP-PLYP-D3(BJ)": 0.12}, {"member": "ZrCp(OH)2 (X = OH, hydroxo)", "note": "The lowest form found of ZrCp(OH)2⁻ doesn't hold its electron in ωB97M-V."}], "agreement": {"margin": 0.05, "all methods": {"on_each_member's_sign": {"agree": 5, "disagree": 0, "too_close_to_tell": 1}, "on_each_pair's_order": {"agree": 15, "disagree": 0}}, "PBE0-D3(BJ) against ωB97M-V": {"on_each_member's_sign": {"agree": 5, "disagree": 0, "too_close_to_tell": 1}, "on_each_pair's_order": {"agree": 15, "disagree": 0}, "mean_difference": 0.00333, "mean_absolute_difference_as_percent_of_the_mean_size": 8.2, "mean_absolute_difference_in_changes_between_members_as_percent_of_their_mean_size": 13.5}, "r²SCAN-D4 against ωB97M-V": {"on_each_member's_sign": {"agree": 5, "disagree": 0, "too_close_to_tell": 1}, "on_each_pair's_order": {"agree": 15, "disagree": 0}, "mean_difference": 0.0233, "mean_absolute_difference_as_percent_of_the_mean_size": 11.1, "mean_absolute_difference_in_changes_between_members_as_percent_of_their_mean_size": 16.6}, "B2GP-PLYP-D3(BJ) against ωB97M-V": {"on_each_member's_sign": {"agree": 5, "disagree": 0, "too_close_to_tell": 1}, "on_each_pair's_order": {"agree": 15, "disagree": 0}, "mean_difference": 0.01, "mean_absolute_difference_as_percent_of_the_mean_size": 14.6, "mean_absolute_difference_in_changes_between_members_as_percent_of_their_mean_size": 22.5}, "CCSD(T) against ωB97M-V": {"on_each_member's_sign": {"agree": 5, "disagree": 0}, "on_each_pair's_order": {"agree": 10, "disagree": 0}, "mean_difference": 0.058, "mean_absolute_difference_as_percent_of_the_mean_size": 11.4, "mean_absolute_difference_in_changes_between_members_as_percent_of_their_mean_size": 26.8}}}, {"quantity": "the peak of the total cross section for ionisation by electrons, in Å²", "methods_and_checks": ["The binary-encounter-Bethe (BEB) model, on PySCF's Hartree–Fock orbitals with its threshold moved to DFT's ionisation energy, or on G₀W₀'s levels from ωB97X-D3(BJ). Both have core potentials beyond Ne. On 1 measured peak cross section of a transition metal's compound, BEB on Hartree–Fock's levels is off by 0.30 Å² (2.0%), but that is too few to judge."], "members": [{"member": "ZrCpH2 (X = H)", "BEB on Hartree–Fock's levels": 16.5, "BEB on G₀W₀'s levels": 18.5}, {"member": "ZrCpMe2 (X = Me)", "BEB on Hartree–Fock's levels": 22.1, "BEB on G₀W₀'s levels": 25.0}, {"member": "ZrCpF2 (X = F)", "BEB on Hartree–Fock's levels": 15.9, "BEB on G₀W₀'s levels": 18.2}, {"member": "ZrCpCl2 (X = Cl)", "BEB on Hartree–Fock's levels": 20.7, "BEB on G₀W₀'s levels": 23.4}, {"member": "ZrCpBr2 (X = Br)", "BEB on Hartree–Fock's levels": 22.5, "BEB on G₀W₀'s levels": 25.3}, {"member": "ZrCp(NH2)2 (X = NH2, amido)", "BEB on Hartree–Fock's levels": 21.1, "BEB on G₀W₀'s levels": 24.1}, {"member": "ZrCp(NMe2)2 (X = NMe2, dimethylamido)", "BEB on Hartree–Fock's levels": 31.5, "BEB on G₀W₀'s levels": 36.3}, {"member": "ZrCp(OH)2 (X = OH, hydroxo)", "BEB on Hartree–Fock's levels": 18.9, "BEB on G₀W₀'s levels": 21.8}], "agreement": {"BEB on G₀W₀'s levels against BEB on Hartree–Fock's levels": {"on_each_member's_sign": {"agree": 8, "disagree": 0}, "on_each_pair's_order": {"agree": 28, "disagree": 0}, "mean_difference": 2.92, "mean_absolute_difference_as_percent_of_the_mean_size": 13.8, "mean_absolute_difference_in_changes_between_members_as_percent_of_their_mean_size": 16.0}}}, {"quantity": "the mean static electronic polarisability, in Å³", "methods_and_checks": ["ωB97M-V without its VV10 term, in PySCF, with all electrons in x2c-TZVPPall and diffuse functions. The polarisability is the electronic part alone, from the dipole in small static fields. The check that follows covers only the members that are marked as within it. On 16 measured polarisabilities (of hydrides, halides, three metallocenes and OsO4), ωB97M-V is off by a mean of 0.31 Å³ (3.6%), which passes the limit of 6% that was set beforehand, as do its trends."], "members": [{"member": "ZrCpH2 (X = H)", "ωB97M-V": 15.7}, {"member": "ZrCpMe2 (X = Me)", "ωB97M-V": 19.0}, {"member": "ZrCpF2 (X = F)", "ωB97M-V": 13.6}, {"member": "ZrCpCl2 (X = Cl)", "ωB97M-V": 17.8}, {"member": "ZrCpBr2 (X = Br)", "ωB97M-V": 20.1}, {"member": "ZrCp(NH2)2 (X = NH2, amido)", "ωB97M-V": 17.4}, {"member": "ZrCp(NMe2)2 (X = NMe2, dimethylamido)", "ωB97M-V": 25.3}, {"member": "ZrCp(OH)2 (X = OH, hydroxo)", "ωB97M-V": 15.5}]}]}